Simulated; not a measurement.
{"series": "Cu adatoms on metals' fcc (110) faces", "what_changes": "the substrate's metal", "about": "These values are gathered from the members' own records, and the series may have further members that aren't given here. A pair of members is compared in the methods that have both. The methods disagree on it if two put it in opposite orders, each by more than any stated margin, and it's otherwise too close to tell if one is within that margin. Signs are counted likewise. A percentage is null where the mean size is within the margin. Agreement between methods doesn't show that they're right.", "quantities": [{"quantity": "barrier for hopping, in the easiest direction, in eV", "methods_and_checks": ["Plane-wave PAW in the DFT code. Sites and paths were searched on a learned potential that was corrected to each member's first method, and were converged in every semilocal one, while any hybrid's values are single points. A barrier for hopping is the highest saddle on the lowest route that was found from the adatom's lowest site to a copy of it, less that site's energy. On flat faces, mostly of metals, r²SCAN+rVV10's barriers have a median error of 26% against 87 measurements, which misses our mark of 20%."], "members": [{"member": "Al(110)", "note": "Its own record lists a doubt, and the adatom is only metastable on the surface. A rearranged structure has an adsorption energy of -4.20 eV in r²SCAN+rVV10.", "r²SCAN+rVV10": 0.579, "PBEsol": 0.527, "RPBE": 0.483}, {"member": "Cu(110)", "r²SCAN+rVV10": 0.313, "PBEsol": 0.325, "RPBE": 0.27}, {"member": "Rh(110)", "note": "Its own record lists a doubt.", "PBEsol": 0.536, "r²SCAN+rVV10": 0.492, "RPBE": 0.451}, {"member": "Pd(110)", "note": "Its own record lists a doubt.", "PBEsol": 0.419, "r²SCAN+rVV10": 0.395, "RPBE": 0.337}, {"member": "Ag(110)", "r²SCAN+rVV10": 0.273, "PBEsol": 0.298, "RPBE": 0.23}, {"member": "Ir(110)", "note": "Its own record lists a doubt.", "PBEsol": 0.666, "r²SCAN+rVV10": 0.654, "RPBE": 0.547}], "agreement": {"margin": 0.02, "all methods": {"on_each_member's_sign": {"agree": 6, "disagree": 0}, "on_each_pair's_order": {"agree": 14, "disagree": 0, "too_close_to_tell": 1}}, "PBEsol against r²SCAN+rVV10": {"on_each_member's_sign": {"agree": 6, "disagree": 0}, "on_each_pair's_order": {"agree": 14, "disagree": 0, "too_close_to_tell": 1}, "mean_difference": 0.0108, "mean_absolute_difference_as_percent_of_the_mean_size": 6.2, "mean_absolute_difference_in_changes_between_members_as_percent_of_their_mean_size": 19.0}, "RPBE against r²SCAN+rVV10": {"on_each_member's_sign": {"agree": 6, "disagree": 0}, "on_each_pair's_order": {"agree": 15, "disagree": 0}, "mean_difference": -0.0647, "mean_absolute_difference_as_percent_of_the_mean_size": 14.3, "mean_absolute_difference_in_changes_between_members_as_percent_of_their_mean_size": 18.0}}}, {"quantity": "barrier for hopping, in any other direction, in eV", "methods_and_checks": ["Plane-wave PAW in the DFT code. Sites and paths were searched on a learned potential that was corrected to each member's first method, and were converged in every semilocal one, while any hybrid's values are single points. A barrier for hopping is the highest saddle on the lowest route that was found from the adatom's lowest site to a copy of it, less that site's energy. On flat faces, mostly of metals, r²SCAN+rVV10's barriers have a median error of 26% against 87 measurements, which misses our mark of 20%."], "members": [{"member": "Al(110)", "note": "Its own record lists a doubt, and the adatom is only metastable on the surface. A rearranged structure has an adsorption energy of -4.20 eV in r²SCAN+rVV10.", "r²SCAN+rVV10": 1.336, "PBEsol": 1.204, "RPBE": 1.037}, {"member": "Cu(110)", "r²SCAN+rVV10": 1.347, "PBEsol": 1.345, "RPBE": 1.036}, {"member": "Rh(110)", "note": "Its own record lists a doubt.", "PBEsol": 1.309, "r²SCAN+rVV10": 1.261, "RPBE": 1.01}, {"member": "Pd(110)", "note": "Its own record lists a doubt.", "PBEsol": 1.384, "r²SCAN+rVV10": 1.375, "RPBE": 1.064}, {"member": "Ag(110)", "r²SCAN+rVV10": 1.256, "PBEsol": 1.264, "RPBE": 0.923}, {"member": "Ir(110)", "note": "Its own record lists a doubt.", "PBEsol": 1.268, "r²SCAN+rVV10": 1.261, "RPBE": 0.971}], "agreement": {"margin": 0.02, "all methods": {"on_each_member's_sign": {"agree": 6, "disagree": 0}, "on_each_pair's_order": {"agree": 8, "disagree": 3, "too_close_to_tell": 4}}, "PBEsol against r²SCAN+rVV10": {"on_each_member's_sign": {"agree": 6, "disagree": 0}, "on_each_pair's_order": {"agree": 8, "disagree": 3, "too_close_to_tell": 4}, "mean_difference": -0.0103, "mean_absolute_difference_as_percent_of_the_mean_size": 2.6, "mean_absolute_difference_in_changes_between_members_as_percent_of_their_mean_size": 100.6}, "RPBE against r²SCAN+rVV10": {"on_each_member's_sign": {"agree": 6, "disagree": 0}, "on_each_pair's_order": {"agree": 11, "disagree": 0, "too_close_to_tell": 4}, "mean_difference": -0.299, "mean_absolute_difference_as_percent_of_the_mean_size": 22.9, "mean_absolute_difference_in_changes_between_members_as_percent_of_their_mean_size": 52.3}}}, {"quantity": "barrier for exchange with a surface atom, in eV", "methods_and_checks": ["Plane-wave PAW in the DFT code. Sites and paths were searched on a learned potential that was corrected to each member's first method, and were converged in every semilocal one, while any hybrid's values are single points. In an exchange the adatom takes a surface atom's place, and that atom becomes the adatom. On flat faces, mostly of metals, r²SCAN+rVV10's barriers have a median error of 26% against 87 measurements, which misses our mark of 20%."], "members": [{"member": "Al(110)", "note": "Its own record lists a doubt, and the adatom is only metastable on the surface. A rearranged structure has an adsorption energy of -4.20 eV in r²SCAN+rVV10.", "r²SCAN+rVV10": 0.495, "PBEsol": 0.446, "RPBE": 0.446}, {"member": "Cu(110)", "r²SCAN+rVV10": 0.377, "PBEsol": 0.39, "RPBE": 0.319}, {"member": "Rh(110)", "note": "Its own record lists a doubt.", "PBEsol": 1.079, "r²SCAN+rVV10": 0.877, "RPBE": 0.911}, {"member": "Pd(110)", "note": "Its own record lists a doubt.", "PBEsol": 0.591, "r²SCAN+rVV10": 0.537, "RPBE": 0.469}, {"member": "Ag(110)", "r²SCAN+rVV10": 0.287, "PBEsol": 0.329, "RPBE": 0.233}, {"member": "Ir(110)", "note": "Its own record lists a doubt.", "PBEsol": 1.425, "r²SCAN+rVV10": 1.31, "RPBE": 1.229}], "agreement": {"margin": 0.02, "all methods": {"on_each_member's_sign": {"agree": 6, "disagree": 0}, "on_each_pair's_order": {"agree": 15, "disagree": 0}}, "PBEsol against r²SCAN+rVV10": {"on_each_member's_sign": {"agree": 6, "disagree": 0}, "on_each_pair's_order": {"agree": 15, "disagree": 0}, "mean_difference": 0.0628, "mean_absolute_difference_as_percent_of_the_mean_size": 12.2, "mean_absolute_difference_in_changes_between_members_as_percent_of_their_mean_size": 23.6}, "RPBE against r²SCAN+rVV10": {"on_each_member's_sign": {"agree": 6, "disagree": 0}, "on_each_pair's_order": {"agree": 15, "disagree": 0}, "mean_difference": -0.046, "mean_absolute_difference_as_percent_of_the_mean_size": 8.9, "mean_absolute_difference_in_changes_between_members_as_percent_of_their_mean_size": 9.6}}}, {"quantity": "adsorption energy, in eV", "methods_and_checks": ["Plane-wave PAW in the DFT code. Sites and paths were searched on a learned potential that was corrected to each member's first method, and were converged in every semilocal one, while any hybrid's values are single points. An adsorption energy is from the clean slab and the free atom, and is negative where the atom binds. Against 26 measured adsorption energies of metal atoms, nearly all on metals, r²SCAN+rVV10's median error is 26% (0.53 eV; always guessing the measured median gives 15%), and it binds too strongly in 21. That misses our mark of 10%."], "members": [{"member": "Al(110)", "note": "Its own record lists a doubt, and the adatom is only metastable on the surface. A rearranged structure has an adsorption energy of -4.20 eV in r²SCAN+rVV10.", "r²SCAN+rVV10": -4.027, "PBEsol": -4.066, "RPBE": -3.191}, {"member": "Cu(110)", "r²SCAN+rVV10": -3.739, "PBEsol": -3.695, "RPBE": -2.754}, {"member": "Rh(110)", "note": "Its own record lists a doubt.", "PBEsol": -4.124, "r²SCAN+rVV10": -4.076, "RPBE": -3.125}, {"member": "Pd(110)", "note": "Its own record lists a doubt.", "PBEsol": -4.041, "r²SCAN+rVV10": -4.012, "RPBE": -2.991}, {"member": "Ag(110)", "r²SCAN+rVV10": -3.366, "PBEsol": -3.351, "RPBE": -2.401}, {"member": "Ir(110)", "note": "Its own record lists a doubt.", "PBEsol": -4.406, "r²SCAN+rVV10": -4.433, "RPBE": -3.378}], "agreement": {"margin": 0.02, "all methods": {"on_each_member's_sign": {"agree": 6, "disagree": 0}, "on_each_pair's_order": {"agree": 13, "disagree": 1, "too_close_to_tell": 1}}, "PBEsol against r²SCAN+rVV10": {"on_each_member's_sign": {"agree": 6, "disagree": 0}, "on_each_pair's_order": {"agree": 14, "disagree": 0, "too_close_to_tell": 1}, "mean_difference": -0.005, "mean_absolute_difference_as_percent_of_the_mean_size": 0.9, "mean_absolute_difference_in_changes_between_members_as_percent_of_their_mean_size": 11.0}, "RPBE against r²SCAN+rVV10": {"on_each_member's_sign": {"agree": 6, "disagree": 0}, "on_each_pair's_order": {"agree": 13, "disagree": 1, "too_close_to_tell": 1}, "mean_difference": 0.969, "mean_absolute_difference_as_percent_of_the_mean_size": 24.6, "mean_absolute_difference_in_changes_between_members_as_percent_of_their_mean_size": 20.8}}}]}